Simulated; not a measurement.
{"formula": "K9Sm3Si12O32F2", "space_group": "P-1", "property": "relaxed structure and formation energy", "method": {"name": "r²SCAN", "program": "our DFT code", "known_error": "On compounds of trivalent lanthanides with 4f in the core in our tests, it missed measured volumes by 1.5% and five formation enthalpies by 0.1 eV per atom on average. Its competing phases and elements may have used any of our builds. Put on one zero, their energies agreed within 0.13 meV per atom in nine of ten, but about one magnetic run in fifty ended in another state."}, "notes": ["A learned potential took the relaxation's first steps, and DFT finished it. No distortion of lower symmetry was looked for, except any that an order of spins or orbitals brings, so the crystal may be unstable against one.", "The hull is built from a list of measured and predicted phases of these elements, in the same method. Most of those were relaxed by a learned potential and then loosely by DFT, which in a few left the potential's cell as it was.", "A label such as K1 counts that element's sites, in the structure's order.", "Our list of phases has no other structure of this formula, so none was compared.", "Sm is calculated as trivalent, with its 4f electrons held in the core, so their moment and levels are left out. Its PAW file is pslibrary's, regenerated with an added f projector that was set by agreement with VASP.", "Holding 4f in the core leaves false steps in formation energy from one lanthanide to the next. In our tests against measurement, and relative to La₂O₃, the sesquioxides in plain r²SCAN are bound too weakly by 0.4 eV for each Pr, 0.25 for Nd and 0.1 for Sm, and too strongly by up to 0.1 for Tb to Er and 0.2 for Tm. Gd's and Lu's, with 4f in the valence, are 0.15 and 0.2 too weak on that scale. The steps are smaller in alloys. The energy above the hull mostly cancels these steps. A frozen 4f shell overstates the lanthanides' contraction. In our r²SCAN tests against measured cells, insulators' volumes were typically 2% too large with Pr or Nd and 1 to 2% too small with Dy to Tm, against 0.5% too large with Y, La or Lu. Sm's empty 4f level may really lie below the conduction band, and narrow the gap.", "The gap in r²SCAN is usually too narrow, unless a real 4f level lies inside it."], "values": {"formation_energy_eV_per_atom": -3.02, "energy_above_hull_meV_per_atom": 0, "band_gap_eV": 5.28, "gap_is_direct": true, "least_direct_gap_eV": 5.28, "density_g_per_cm3": 3.14, "volume_Å3_per_atom": 15.39, "magnetic_order_without_4f_moments": "none", "dimensions_of_bonding": 3, "is_polar": false, "nearest_neighbours_Å": {"Si–O": 1.58, "Sm–O": 2.28, "K–F": 2.57, "K–O": 2.73}, "neighbours": {"K1": "2 F at 2.68 Å and 6 O (2 at 2.90, 2 at 3.19 and 2 at 3.36 Å) [2 more O at 3.64 Å]", "K2": "1 F at 2.58 Å, 8 O at 2.73 to 3.46 Å, 1 Si at 3.32 Å and 2 K at 3.44 and 3.53 Å [2 more O at 3.81 to 3.86 Å]", "K3 and K4": "1 F at 2.57 to 2.62 Å and 6 O at 2.78 to 3.44 Å [more O from 3.37 Å]", "K5": "8 O at 2.78 to 3.32 Å and 1 Si at 3.32 Å [3 more O at 3.67 to 3.77 Å]", "Sm1 and Sm2": "6 O at 2.28 to 2.40 Å [more O from 3.11 Å]", "Si1, Si2, Si3, Si4, Si5 and Si6": "4 O at 1.58 to 1.68 Å [SiO₄ tetrahedron, angles 102 to 114°]", "O1, O10, O11, O12, O13 and O14": "1 Si at 1.58 to 1.60 Å, 1 Sm at 2.28 to 2.33 Å and 2 K at 2.78 to 2.90 Å", "O2 and O6": "2 Si at 1.63 to 1.68 Å (136 to 146° apart) and 1 K at 2.92 to 2.94 Å", "O3": "1 Si at 1.61 Å, 2 Sm at 2.36 and 2.40 Å and 1 K at 3.32 Å", "O4, O9 and O16": "2 Si at 1.64 to 1.67 Å (127 to 144° apart) and 2 K at 3.02 to 3.36 Å", "O5": "1 Si at 1.58 Å, 1 Sm at 2.35 Å and 3 K (1 at 2.73, 1 at 2.95 and 1 at 3.26 Å)", "O7": "2 Si at 1.64 Å (130° apart) and 2 K at 2.90 and 3.38 Å", "O8": "2 Si at 1.61 and 1.62 Å (174° apart) and 2 K at 3.29 and 3.46 Å", "O15": "2 Si at 1.64 and 1.66 Å (135° apart) and 3 K (1 at 3.24, 1 at 3.44 and 1 at 3.45 Å)", "F": "4 K at 2.57 to 2.68 Å"}, "shortest_distances_of_other_pairs_Å": {"Si–Si": 2.97, "Sm–Si": 3.41, "K–Sm": 3.79, "Sm–Sm": 3.84}, "lowest_mixture_of_other_formulas": [{"formula": "K2Si4O9", "space_group": "P6_3/m", "share_of_atoms": 0.517, "formation_energy_eV_per_atom": -2.862, "structure_is_from": "the Materials Project"}, {"formula": "K3SmSi2O7", "space_group": "P6_3/mcm", "share_of_atoms": 0.336, "formation_energy_eV_per_atom": -2.915, "structure_is_from": "the Materials Project"}, {"formula": "Sm2Si2O7", "space_group": "P2_1/c", "share_of_atoms": 0.095, "formation_energy_eV_per_atom": -3.469, "structure_is_from": "the Materials Project"}, {"formula": "KSmF4", "space_group": "Pnma", "share_of_atoms": 0.052, "formation_energy_eV_per_atom": -4.025, "structure_is_from": "the Materials Project"}], "energy_above_that_mixture_meV_per_atom": -22}, "measured": ["Measured at 294 K: a = 6.915 Å, b = 11.400 Å, c = 11.531 Å, α = 87.61°, β = 89.44° and γ = 80.08° (Tang et al., Inorganic Chemistry, 2008; COD 4306091). The relaxed volume is 0.2% smaller. In the measured cell, the relaxed fractional coordinates put every atom within 0.08 Å of its measured place.", "Measured: volume 15.42 Å³/atom (294 K, diffraction)."], "structure": {"cell": {"a": 6.918, "b": 11.401, "c": 11.496, "alpha": 87.44, "beta": 89.57, "gamma": 80.16}, "sites": [["K", "1a", 0, 0, 0], ["K", "2i", 0.2302, 0.385, 0.9816], ["K", "2i", 0.3294, 0.1518, 0.7862], ["K", "2i", 0.3298, 0.1924, 0.2205], ["K", "2i", 0.4854, 0.6698, 0.488], ["Sm", "1f", 0.5, 0, 0.5], ["Sm", "2i", 0.0153, 0.5153, 0.665], ["Si", "2i", 0.0519, 0.2326, 0.5115], ["Si", "2i", 0.1566, 0.9109, 0.3029], ["Si", "2i", 0.1622, 0.8604, 0.6902], ["Si", "2i", 0.188, 0.6958, 0.1617], ["Si", "2i", 0.2181, 0.6645, 0.8844], ["Si", "2i", 0.4807, 0.4827, 0.2582], ["O", "2i", 0.0027, 0.3488, 0.788], ["O", "2i", 0.0105, 0.7876, 0.6257], ["O", "2i", 0.0273, 0.3752, 0.5185], ["O", "2i", 0.0419, 0.9914, 0.7242], ["O", "2i", 0.0449, 0.6003, 0.8454], ["O", "2i", 0.116, 0.8171, 0.4073], ["O", "2i", 0.1881, 0.8373, 0.1827], ["O", "2i", 0.2115, 0.6852, 0.0224], ["O", "2i", 0.217, 0.7947, 0.8185], ["O", "2i", 0.2662, 0.1632, 0.5425], ["O", "2i", 0.3116, 0.4163, 0.3096], ["O", "2i", 0.3447, 0.5159, 0.6518], ["O", "2i", 0.3434, 0.9684, 0.3287], ["O", "2i", 0.3548, 0.8702, 0.6186], ["O", "2i", 0.394, 0.6239, 0.2191], ["O", "2i", 0.435, 0.582, 0.8635], ["F", "2i", 0.2459, 0.1576, 0.004]], "relaxed_in": "r²SCAN", "before_relaxation": {"source": "a measured one from the Crystallography Open Database", "space_group": "P-1", "cell": {"a": 6.915, "b": 11.4, "c": 11.531, "alpha": 87.61, "beta": 89.44, "gamma": 80.08}, "sites": [["K", "1a", 0, 0, 0], ["K", "2i", 0.237, 0.385, 0.9834], ["K", "2i", 0.3312, 0.154, 0.7867], ["K", "2i", 0.3308, 0.1917, 0.2207], ["K", "2i", 0.4821, 0.6695, 0.4892], ["Sm", "1f", 0.5, 0, 0.5], ["Sm", "2i", 0.0142, 0.5149, 0.6656], ["Si", "2i", 0.0519, 0.233, 0.5111], ["Si", "2i", 0.1571, 0.9098, 0.3037], ["Si", "2i", 0.1614, 0.8612, 0.6894], ["Si", "2i", 0.1883, 0.6963, 0.1587], ["Si", "2i", 0.2155, 0.6673, 0.8833], ["Si", "2i", 0.4825, 0.4848, 0.2561], ["O", "2i", 0.0001, 0.3508, 0.7912], ["O", "2i", 0.0121, 0.7871, 0.625], ["O", "2i", 0.0253, 0.3758, 0.5181], ["O", "2i", 0.039, 0.9913, 0.7231], ["O", "2i", 0.0415, 0.604, 0.8444], ["O", "2i", 0.1141, 0.8169, 0.4072], ["O", "2i", 0.1869, 0.8366, 0.1843], ["O", "2i", 0.2084, 0.6908, 0.02], ["O", "2i", 0.2156, 0.7959, 0.8168], ["O", "2i", 0.2666, 0.1648, 0.54], ["O", "2i", 0.3124, 0.4202, 0.3093], ["O", "2i", 0.3443, 0.5106, 0.6546], ["O", "2i", 0.3453, 0.9654, 0.3298], ["O", "2i", 0.354, 0.8713, 0.619], ["O", "2i", 0.3957, 0.624, 0.2127], ["O", "2i", 0.4303, 0.584, 0.8627], ["F", "2i", 0.2544, 0.1563, 0.0043]]}}, "notes_on_the_results": {"notes": ["Through its 6 O, Sm1 shares corners with 6 Si. Through its 6 O, Sm2 shares an edge with 1 Sm, and corners with 6 Si. Through its 4 O, Si1 shares corners with 3 Sm and 2 Si (Si–O–Si 136 to 146°). Through their 4 O, Si2 to Si5 each share corners with 1 Sm and 3 Si (Si–O–Si 127 to 174°). Through its 4 O, Si6 shares corners with 2 Sm and 2 Si (Si–O–Si 127 to 135°). That count leaves out K and F.", "The formation energy is relative to bcc K, rhombohedral Sm, diamond Si, O₂ molecules and F₂ molecules.", "The relaxed crystal is itself among the listed phases, one from the Materials Project, and the Materials Project or the COD lists a sample in its space group.", "No moments survive from a start with parallel spins.", "The band gap is direct, at Γ. The valence bands are as high at the zone-boundary point k = (0, 0, 0.5), to within 0.01 eV. Here k is in the reciprocal axes of the conventional cell."]}, "run_times": {"relaxation_and_ground_state": ["The learned potential PET-OMat, first guess at the structure, which DFT may not use (58 atoms): 25 s on 4 vCPUs (AMD EPYC).", "Our DFT code, r²SCAN single point, 2 runs (58 atoms): 23 s (48 k-points) and 25 s (12 k-points, spin-polarised) on 16 vCPUs (AMD EPYC).", "Our DFT code, r²SCAN relaxation (58 atoms, 12 k-points, 8 steps): 24 s on 16 vCPUs (AMD EPYC).", "Our DFT code, r²SCAN single point with band energies, 2 runs (58 atoms, 12 k-points): 18 s (bands at 14 k-points) and 42 s (bands at 67 k-points) on 16 vCPUs (AMD EPYC).", "Together these used 37 vCPU-minutes."]}}